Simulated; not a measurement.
{"formula": "BaZnGaF7", "space_group": "P2_1/c", "property": "point defect", "of": {"defect": "Ga on Zn's site"}, "method": {"name": "r²SCAN supercell at one k-point, searched from several starting structures in PBEsol, relaxed in VASP, given its energies by single points in our DFT code, corrected for its size, and set against HSE06's band edges", "program": "VASP 6.6.1 for the supercells' structures, with our DFT code for their energies, our DFT code for the band edges and the permittivity, and pydefect 0.10.1 for the correction", "known_error": "This sort of defect wasn't checked systematically, but donors' levels deeper than 0.1 eV were 0.4 eV from measured ones on average, and anion vacancies' 0.6 eV; formation energies were 0.5 eV off for Schottky and Frenkel pairs, nearly all in halides, and a like calculation of neutral oxygen vacancies was 0.8 eV off. All those tests but the oxygen vacancies' had VASP's energies for the supercells, and not our DFT code's. The cells weren't relaxed again in our DFT code, which would usually change the energies only slightly."}, "notes": ["Charges from +1 to −1 were calculated, in a supercell of 80 atoms whose images lie 10.1 Å apart. There, at one mean-value k-point, away from Γ, VASP relaxed eleven defect structures with PBEsol, and then, with r²SCAN, the best at each charge that the defect held. A relaxation stops, often at its first step in the second functional, once it is predicted to gain under 4 meV more in the first or 8 meV in the second, and that gain is counted. One that runs out of steps may have up to 50 meV left. The size correction (after Kumagai and Oba) uses a static permittivity of 8.1 to 10.3 by axis.", "The remaining notes are on the crystal's structure and ground state.", "The gap of a halide in r²SCAN is typically 25 to 35% too narrow, by our tests."], "caution": "Some of these results are doubtful; see the notes after them.", "structure": {"cell": {"a": 5.381, "b": 10.792, "c": 9.053, "beta": 94.91}, "sites": [["Ba", "4e", 0.2221, 0.1682, 0.0406], ["Zn", "4e", 0.1825, 0.5631, 0.1145], ["Ga", "4e", 0.31, 0.6204, 0.7388], ["F", "4e", 0.0152, 0.5209, 0.7254], ["F", "4e", 0.1106, 0.7329, 0.2096], ["F", "4e", 0.1509, 0.095, 0.5018], ["F", "4e", 0.2886, 0.5919, 0.5304], ["F", "4e", 0.3327, 0.6511, 0.9431], ["F", "4e", 0.4007, 0.2112, 0.7798], ["F", "4e", 0.4997, 0.5294, 0.2376]], "relaxed_in": "r²SCAN", "starting_structure": "a measured one from the Crystallography Open Database"}, "values": {"host_band_gap_eV": 7.4, "stable_charges": [1], "further_charges_may_be_stable": true, "transition_levels": [], "formation_energy_with_fermi_level_at_valence_band_top_eV": {"+1": -4.95}, "formation_energy_with_fermi_level_in_mid_gap_eV": -1.25, "growth_for_these_energies": {"favours_the_defect": "most", "chemical_potentials_from_elements_at_0_K_eV": {"Ga": 0.0, "Zn": -0.07}, "in_equilibrium_with": ["elemental Ga", "solid BaGaF₅ from the Materials Project", "solid GaF₃ from the Materials Project"]}, "opposite_growth": {"chemical_potentials_from_elements_at_0_K_eV": {"Ga": -8.7, "Zn": -5.63}, "in_equilibrium_with": ["F₂ gas at 1000 K and 1 bar", "solid BaGaF₅ from the Materials Project", "solid Ba₂Zn₇F₁₈ from the Materials Project"], "adds_to_formation_energy_eV": 3.13}}, "ground_state": {"method": "r²SCAN", "program": "our DFT code", "energy_above_hull_meV_per_atom": 0, "magnetic_order": "none"}, "notes_on_the_results": {"notes": ["Aligned by the mean electrostatic potential, HSE06's valence-band top lies 1.32 eV below r²SCAN's, and its conduction-band bottom 0.46 eV above r²SCAN's, whose gap is 5.62 eV with the supercell's settings. Unless it is said below, a deep level stays put while those edges move, so its depth changes by that edge's shift.", "The formation energies and levels are from single points in our DFT code with r²SCAN, at the same k-point, on the structures that VASP relaxed: the perfect cell's and the defect's at charges of +1, 0 and −1. The elements' energies are our DFT code's too, as the chemical potentials are. The structures, the spins, the orbitals that decide which states count and the relaxation that follows a capture are VASP's. So are r²SCAN's own gap and band edges above.", "At a charge of +1, it has 6 F at 1.87 to 1.93 Å, where Zn had 6 F at 1.99 to 2.08 Å. At a charge of −1, it has 6 F at 2.22 to 2.55 Å, where Zn had 6 F at 1.99 to 2.08 Å.", "The following capture's numbers are only for information, and aren't settled, since the energy of one of its two charges isn't. At a charge of −1 the defect can capture a hole from the valence-band top, which frees 5.82 eV. The atoms then move, by 4.1 amu^½ Å in mass-weighted distance, and give 2.22 eV to phonons, so the emission peaks at 3.60 eV. Of that relaxation, 0.60 eV is the correction for the cell's size, mostly for the ions' polarisation beyond it. The motion and its forces are only those within the cell. By the forces that set off that motion, the phonons' mean energy is 42 meV, and so the Huang–Rhys factor is 53. That makes the band 0.72 eV wide at half its height in the cold, and 0.88 eV at 300 K. The two states' parabolas cross 1.5 eV up, which is the classical barrier to capture without light. Any error in HSE06's gap passes into these energies. This capture is at the level (0/−1), 5.82 eV above the valence-band top and 1.58 eV below the conduction-band bottom. That isn't among the levels above, since the state at a charge of 0 misses being stable by 0.40 eV where it comes nearest. In that state, with one unpaired electron and 59% of the atoms' spin on one Ga, it has 6 F at 1.97 to 2.29 Å, where Zn had 6 F at 1.99 to 2.08 Å.", "At a charge of −1, but for the move of the conduction-band bottom to HSE06's, electrons are bound hardly more deeply than in the perfect crystal, if at all, and may lie on the host. So that charge isn't counted. Whether a charge more negative than +1 is stable isn't known, since that turns on an energy that this method can't give.", "These numbers aren't settled, and are only for information. With the Fermi level at the valence-band top, the formation energy came out at 1.69 eV at a charge of 0 and 7.51 eV at −1. Counted from the valence-band top, the runs put the level (+1/−1) at 6.23 eV.", "F₂ is taken as no richer than at 1000 K and 1 bar, and all else is at 0 K. With the Fermi level less than 4.95 eV above the valence-band top its energy is below zero, so it would form until it had pushed the Fermi level back.", "Only the nearest neighbours are listed, so longer bonds may be left out. HSE06 often makes so wide a gap too narrow, by a few tenths of an eV or, in the widest, by over 2 eV, so levels may lie further from one edge or both than is given, and one just inside the true gap may be missed. The edges' error also passes into the formation energies of charged states, and of those with a shallow or localised carrier."]}, "run_times": {"this_property": ["Our DFT code, r²SCAN single point (40 atoms, 24 k-points): 7 s on 16 vCPUs (AMD EPYC 9R45).", "Our DFT code, r²SCAN single point, 4 runs (80 atoms, 1 k-point): from 66 s (charged cell) to 2.1 min (spin-polarised) on 4 vCPUs (Intel Xeon), summing to 6.0 min.", "Our DFT code, HSE06 single point with band energies (40 atoms, 12 k-points, bands at 1 k-point): 6.2 min on 16 vCPUs (Intel Xeon).", "Our DFT code, r²SCAN single point with band energies (40 atoms, 40 k-points, bands at 4 k-points): 14 s on 16 vCPUs (AMD EPYC).", "Our DFT code, r²SCAN DFPT Γ-point phonons, permittivity and Born charges with their ground state (40 atoms, 24 k-points, further k-points of its own for the field's response): 2.0 min on 16 vCPUs (AMD EPYC).", "pydefect, finite-size charge corrections, 11 runs: 2 to 3 s each on 4 vCPUs, summing to 29 s.", "Its runs, timed or not, include those on the perfect crystal, and any on an element, but not those behind its hull of competing phases."]}}